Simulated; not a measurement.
{"formula": "Hf2TiIrAu2Al3", "space_group": "Amm2", "property": "orbital make-up of the electronic states", "method": {"name": "r²SCAN, with Löwdin's projections of the states", "program": "our DFT code", "known_error": "In our tests on 61 crystals, our DFT code and VASP agreed within 0.05 eV on a centre and 1 point on a share nine times in ten, but another choice of orbitals often changes a share by 10 to 60% of itself, and typically moves a centre by 0.1 eV, or by 0.3 for an early metal's d and 0.7 for a metal's p."}, "notes": ["Our DFT code projects the states on free atoms' orbitals, made orthogonal by Löwdin's method, and our own script averages over energy, so counts and shares are approximate.", "A shell's centre is the mean energy of the middle 80% of its filled states, over all its element's atoms, and its marks are the means around their 10% and 90% points. Its count includes its share of the bonds, so a formally empty shell has one too.", "Energies are from the Fermi level, and states are counted down to −12 eV, or −17 for Hf 5d, Ti 3d and Al 3p. A shell may have gaps between its marks, so its centre is a mean and needn't be a level. Weight in a distant band can pull a mark far out, and the centre too.", "Densities of states are of both spins, and are converged to about 5%, except beside narrow peaks and in dips. Those at the Fermi level are averaged over about 0.1 eV, so beside a steep edge they take in its tail.", "The rest of the states lies in shells that aren't named, such as most elements' outer s, or in no orbital, as between the atoms. Most metals' empty p shells aren't projected on, so their neighbours' counts and shares take in part of that weight.", "These states are calculated without spin–orbit coupling, which would split Au 5d, Hf 5d and Ir 5d."], "structure": {"cell": {"a": 4.076, "b": 11.442, "c": 6.685}, "sites": [["Hf", "4d", 0, 0.2046, 0], ["Ti", "2a", 0, 0, 0.3908], ["Ir", "2a", 0, 0, 0.7851], ["Au", "4e", 0.5, 0.163, 0.2954], ["Al", "2b", 0.5, 0, 0.0337], ["Al", "4e", 0.5, 0.1209, 0.6714]], "relaxed_in": "r²SCAN", "starting_structure": "a calculated one from the Open Quantum Materials Database"}, "values": {"filled_shells": {"Hf 5d": {"electrons_per_atom": 3.0, "centre_eV": -2.5, "lower_mark_eV": -6.4, "upper_mark_eV": -0.3}, "Ti 3d": {"electrons_per_atom": 2.8, "centre_eV": -1.61, "lower_mark_eV": -5.3, "upper_mark_eV": -0.2}, "Ir 5d": {"electrons_per_atom": 8.1, "centre_eV": -3.46, "lower_mark_eV": -5.0, "upper_mark_eV": -1.8}, "Au 5d": {"electrons_per_atom": 9.4, "centre_eV": -5.81, "lower_mark_eV": -6.6, "upper_mark_eV": -4.5}, "Al 3p": {"electrons_per_atom": 2.5, "centre_eV": -3.5, "lower_mark_eV": -7.3, "upper_mark_eV": -0.6}}, "states_at_the_fermi_level_per_eV_per_atom": 0.49, "mean_states_per_eV_per_atom_in_ranges_from_the_fermi_level": {"−1.5 to 0 eV": 0.69, "−0.3 to 0 eV": 0.65, "0 to 0.3 eV": 0.41, "0 to 1.5 eV": 0.57}, "shares_at_the_fermi_level_percent": {"Hf 5d": 33, "Ti 3d": 27, "Al 3p": 18, "Ir 5d": 6, "Au 5d": 5, "the rest": 10}, "states_at_the_fermi_level_per_eV_per_atom_of_its_element": {"Hf 5d": 0.72, "Ti 3d": 1.17, "Ir 5d": 0.27, "Au 5d": 0.12, "Al 3p": 0.26}}, "ground_state": {"method": "r²SCAN", "program": "our DFT code", "energy_above_hull_meV_per_atom": 11, "magnetic_order": "none"}, "notes_on_the_results": {"notes": ["Within 1.5 eV of the Fermi level the density of states, per eV and atom and averaged over about 0.1 eV, is highest (0.94) at +1.10 eV. Within 1.5 eV of the Fermi level it is lowest (0.24) at +0.60 eV."]}, "run_times": {"this_property": ["Our DFT code, r²SCAN single point with density of states (9 atoms, 324 k-points, 2,304-point k-mesh for the density of states): 44 s on 16 vCPUs (AMD EPYC)."]}}